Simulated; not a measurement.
{"formula": "CaGa2Al", "space_group": "Cmcm", "property": "Bader charges", "method": {"name": "r²SCAN, with Bader's analysis of the density", "program": "our DFT code", "known_error": "In our tests on over 100 crystals, our DFT code's and VASP's mean charges of an element differed by 0.01 e in the median, and by about 0.3 e at most, in perchlorates, where our DFT code's match a calculation with all the electrons."}, "notes": ["A Bader charge is not an oxidation state: in a salt it's usually smaller, and in an alloy it also counts how the atoms share the space.", "Our own script averages the atoms' charges, and gives any maximum of the density on a bond between two like atoms of a non-metal or metalloid to those atoms.", "Electrons between the atoms, as in an electride, count as an atom's unless the density has a maximum there."], "values": {"mean_charges_e": {"Ca": 1.32, "Ga": -0.96, "Al": 0.6}, "mean_basin_volumes_Å3": {"Ca": 14.0, "Ga": 25.2, "Al": 16.1}}, "structure": {"cell": {"a": 4.344, "b": 11.023, "c": 6.724}, "sites": [["Ca", "4c", 0, 0.081, 0.25], ["Ga", "8f", 0, 0.3808, 0.0534], ["Al", "4c", 0, 0.7939, 0.25]], "relaxed_in": "r²SCAN", "starting_structure": "a calculated one from the Alexandria database"}, "ground_state": {"method": "r²SCAN", "program": "our DFT code", "energy_above_hull_meV_per_atom": 102, "magnetic_order": "none"}, "notes_on_the_results": {"notes": ["The remaining notes are on the crystal's structure and ground state.", "Another structure of this formula, one from Alexandria in space group Pnma, lies 85 meV per atom below the crystal."]}, "run_times": {"this_property": ["Our DFT code, r²SCAN single point with Bader charges (8 atoms, 576 k-points): 19 s on 4 vCPUs (Intel Xeon)."]}}